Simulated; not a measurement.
{"formula": "AuRhF6", "space_group": "R-3", "property": "orbital make-up of the electronic states", "method": {"name": "r²SCAN, with Löwdin's projections of the states", "program": "our DFT code", "known_error": "In our tests on 61 crystals, our DFT code and VASP agreed within 0.05 eV on a centre and 1 point on a share nine times in ten, but another choice of orbitals often changes a share by 10 to 60% of itself, and typically moves a centre by 0.1 eV, or by 0.3 for an early metal's d and 0.7 for a metal's p."}, "notes": ["Our DFT code projects the states on free atoms' orbitals, made orthogonal by Löwdin's method, and our own script averages over energy, so counts and shares are approximate.", "A shell's centre is the mean energy of the middle 80% of its filled states, over all its element's atoms, and its marks are the means around their 10% and 90% points. Its count includes its share of the bonds, so a formally empty shell has one too.", "What a shell has below the lowest energy that is counted, as in the 2s bands of N, O and F, is left out, so its count can be short.", "Energies are from the valence-band top, and states are counted down to −12 eV. A shell may have gaps between its marks, so its centre is a mean and needn't be a level. Weight in a distant band can pull a mark far out, and the centre too.", "The shares of the highest filled and the lowest empty state are means over any states that are degenerate with them. Those within 0.3 eV can differ, since a flatter band nearby can outweigh that state.", "The rest of the states lies in shells that aren't named, such as most elements' outer s, or in no orbital, as between the atoms. Most metals' empty p shells aren't projected on, so their neighbours' counts and shares take in part of that weight.", "These states are calculated without spin–orbit coupling, which would split Au 5d.", "The remaining notes are on the crystal's structure and ground state.", "The magnetic orders were compared without spin–orbit coupling, which is strong on Rh, and can change which is lowest.", "r²SCAN can choose the wrong magnetic order, or give one to a crystal that really has none."], "caution": "The crystal's structure or ground state is in some doubt; see the notes after the results.", "values": {"filled_shells": {"Au 5d": {"electrons_per_atom": 8.9, "centre_eV": -3.3, "lower_mark_eV": -6.4, "upper_mark_eV": -1.1}, "Rh 4d": {"electrons_per_atom": 6.9, "centre_eV": -2.46, "lower_mark_eV": -6.6, "upper_mark_eV": -0.1}, "F 2p": {"electrons_per_atom": 5.5, "centre_eV": -4.31, "lower_mark_eV": -6.5, "upper_mark_eV": -1.9}}, "shares_within_0.3_eV_of_the_valence_band_top_percent": {"Rh 4d": 58, "F 2p": 32, "Au 5d": 8, "the rest": 2}, "shares_within_0.3_eV_of_the_conduction_band_bottom_percent": {"Au 5d": 45, "F 2p": 34, "Rh 4d": 17, "the rest": 3}, "shares_of_the_highest_filled_state_percent": {"Rh 4d": 68, "F 2p": 31, "the rest": 1}, "shares_of_the_lowest_empty_state_percent": {"Au 5d": 63, "F 2p": 34, "the rest": 3}, "other_spins_edge_below_the_valence_band_top_eV": 0.08, "other_spins_edge_above_the_conduction_band_bottom_eV": 1.71, "top_and_bottom_have_opposite_spins": false}, "structure": {"cell": {"a": 5.013, "c": 14.342}, "sites": [["Au", "3a", 0, 0, 0], ["Rh", "3b", 0, 0, 0.5], ["F", "18f", 0.0126, 0.3225, 0.4212]], "relaxed_in": "r²SCAN", "starting_structure": "a calculated one, made by putting other elements into a structure from the Materials Project or the Crystallography Open Database and relaxing it with the learned potential PET-OMat"}, "ground_state": {"method": "r²SCAN", "program": "our DFT code", "energy_above_hull_meV_per_atom": 51, "magnetic_order": "ferromagnetic"}, "notes_on_the_results": {"notes": ["The remaining notes are on the crystal's structure and ground state.", "Without a U, the gap in r²SCAN of a compound with moments on an open d shell can be several times too narrow."]}, "run_times": {"this_property": ["Our DFT code, r²SCAN single point with density of states (8 atoms, 7×7×7 k-mesh, 13×13×13 k-mesh for the density of states, spin-polarised): 22 s on 16 vCPUs (AMD EPYC)."]}}